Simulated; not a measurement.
{"material": "Zn(0001) on Al-ended V₂AlC(0001) (211 MAX structure)", "family": "metal films on conducting carbides and nitrides", "design": {"metal": "Zn(0001)", "substrate": "V2AlC(0001):Al"}, "interface": "Zn(0001) on Al-ended V₂AlC(0001) (211 MAX structure)", "metal_structure": "hcp", "model": "A clean film on a clean face, at 0 K. It is strained to a common cell with at least six of its atoms to a layer, and never to a smaller one or a multiple of that, even where the two lattices match, so it usually meets the face at many different sites. The work of adhesion is the work to part them, or twice the metal's surface energy if that is less. The contact angle follows from it by the Young–Dupré equation.", "method": "r²SCAN+rVV10 with PAW at 450 eV, in the DFT code. The learned potential PET-MAD searched for the face's reconstruction and the film's placing, and DFT relaxed the lowest that it found, with the ceramic's lower half held and the film's outer layers rigid. There is no dipole correction. Each material's crystal and surface energy, and an insulator's band edges, were calculated once beforehand, and aren't among this design's timed runs.", "check_against_measurements": {"summary": "The work of adhesion was compared with published wetting, mostly read at second hand (Samsonov 1980, Xiao 1996, Nicholas 1998, Frage 2002, and others). Nearly all is of liquid drops, whose works were divided by 0.78, the median ratio of the liquids' measured tensions to the calculated surface energies. Only six pairs on these crystals were scored, too few for a verdict. Changes between Ag, Cu, Co and Ni on TiN were 0.89 J/m² off, against 1.68 for predicting none. The one change of substrate was 2.7 J/m² off, against a single doubtful angle for Co on ZrN, so the least change is supported only for a change of metal. On TiN and TiC, Ag, Cu, Co and Sn came out 0.5 to 1.2 J/m² too high. Pairs that reacted in the laboratory or were disputed were left out, though some are allowed here, such as Co on TiC. The angle was not scored, and the height is unchecked. Those six are all on the rock salt structure. Two that were found later, Cu on Mo₂C and Ag on Ti₂SnC, were missed by 0.1 and 0.2 J/m². The second was calculated to wet fully, so its value is just twice silver's surface energy. The other structures are unchecked, as are films of Sb, Bi and compounds.", "properties": {"work of adhesion": {"bar": "missed, with an error in a change of 1.30 J/m² where at most 0.45 was allowed, on 4 independent changes where 8 were needed", "least_change_taken_as_resolved": "1.5 J/m²"}}}, "known_limit": "The work to part is the strained film's, while the metal's surface energy is the unstrained one. The contact angle, the cap on the work of adhesion and any interface energy therefore mix the two, and may be biased where the strain changes the film's area by over 5%, as it does in this cell. The size of that bias wasn't calculated.", "warnings": ["This face's ending names its highest atoms, or an ionic crystal's highest cation, which needn't make up its whole outer plane."], "work_of_adhesion_J_per_m2": 1.15, "work_to_part_J_per_m2": 1.56, "work_to_part_before_sides_relax_J_per_m2": 1.81, "work_to_part_by_PET_MAD_J_per_m2": 1.32, "given_back_as_sides_relax_J_per_m2": {"film": 0.23, "ceramic": 0.02}, "contact_angle_degrees": 0, "metal_surface_energy_J_per_m2": 0.58, "ceramic_surface_energy_mean_of_both_faces_J_per_m2": 2.72, "first_layer_above_highest_ceramic_atom_angstrom": 2.46, "first_layer_to_nearest_ceramic_atom": {"Zn–Al": {"least_angstrom": 2.62, "mean_angstrom": 2.77, "film_atoms": 9, "film_atoms_near_the_least": 9, "near_means_within_angstrom": 0.35}, "Zn–V": {"least_angstrom": 4.44, "mean_angstrom": 4.75, "film_atoms": 9, "film_atoms_near_the_least": 6, "near_means_within_angstrom": 0.35}, "Zn–C": {"least_angstrom": 5.58, "mean_angstrom": 5.85, "film_atoms": 9, "film_atoms_near_the_least": 6, "near_means_within_angstrom": 0.35}}, "in_the_top_angstrom_of_a_cell_of_the_bare_face": "1 Al", "area_angstrom2": 50.3, "film_principal_strains": [-0.0296, -0.0296], "angle_as_laid_between_film_shortest_in_plane_bond_and_face_shortest_repeat_degrees": 19.1, "k_mesh": [4, 4, 1], "crystals": ["V₂AlC is indexed in P63/mmc, with a = 2.880 Å, c = 13.098 Å, as DFT relaxed it. It started from the Materials Project's entry mp-1025497, which PET-MAD relaxed first."], "structure_relaxed_by_PET_MAD": {"cell_angstrom": [[-7.2, 2.494, 0.0], [-5.76, -4.988, 0.0], [0.0, 0.0, 32.122]], "elements": ["Al", "Al", "Al", "Al", "Al", "Al", "Al", "V", "V", "V", "V", "V", "V", "V", "C", "C", "C", "C", "C", "C", "C", "V", "V", "V", "V", "V", "V", "V", "Al", "Al", "Al", "Al", "Al", "Al", "Al", "V", "V", "V", "V", "V", "V", "V", "C", "C", "C", "C", "C", "C", "C", "V", "V", "V", "V", "V", "V", "V", "Zn", "Zn", "Zn", "Zn", "Zn", "Zn", "Zn", "Zn", "Zn", "Zn", "Zn", "Zn", "Zn", "Zn", "Zn", "Zn", "Zn", "Zn", "Zn", "Zn", "Zn", "Zn", "Zn", "Zn", "Zn", "Zn", "Zn", "Zn", "Zn", "Zn", "Zn", "Zn", "Zn", "Zn", "Zn", "Zn"], "positions_angstrom": [[-4.344, 0.821, 16.378], [-8.623, -1.674, 16.376], [-7.258, -4.149, 16.468], [-5.763, -1.662, 16.378], [-11.525, -1.64, 16.37], [-2.867, -1.716, 16.466], [-7.166, 0.875, 16.461], [-8.646, -3.325, 14.284], [-7.196, -0.825, 14.294], [-5.771, -3.325, 14.295], [-4.317, -0.84, 14.297], [-10.079, -0.836, 14.284], [-1.441, -0.832, 14.32], [-5.757, 1.665, 14.281], [-10.082, -2.495, 13.15], [-8.642, 0.006, 13.164], [-7.204, -2.49, 13.158], [-5.757, -0.003, 13.158], [-4.326, -2.499, 13.159], [-2.878, -0.005, 13.164], [-0.008, -0.003, 13.163], [-4.32, 0.824, 12.026], [-8.64, -1.662, 12.026], [-7.202, -4.162, 12.032], [-5.762, -1.666, 12.027], [-11.527, -1.665, 12.026], [-2.88, -1.664, 12.032], [-7.204, 0.83, 12.031], [-8.64, -3.325, 9.853], [-7.2, -0.831, 9.853], [-5.76, -3.325, 9.853], [-4.32, -0.831, 9.853], [-10.08, -0.831, 9.853], [-1.44, -0.831, 9.853], [-5.76, 1.663, 9.853], [-4.322, 0.833, 7.694], [-8.642, -1.661, 7.694], [-7.202, -4.155, 7.694], [-5.762, -1.661, 7.694], [-11.522, -1.661, 7.694], [-2.882, -1.661, 7.694], [-7.202, 0.833, 7.694], [-10.082, -2.492, 6.545], [-8.642, 0.002, 6.545], [-7.202, -2.492, 6.545], [-5.762, 0.002, 6.545], [-4.322, -2.492, 6.545], [-2.882, 0.002, 6.545], [-5.762, -4.986, 6.545], [-8.642, -3.323, 5.5], [-7.202, -0.829, 5.5], [-5.762, -3.323, 5.5], [-4.322, -0.829, 5.5], [-10.082, -0.829, 5.5], [-1.442, -0.829, 5.5], [-5.762, 1.665, 5.5], [-11.59, -2.795, 18.742], [-9.587, -1.055, 18.78], [-13.384, -4.456, 19.49], [-9.073, -3.631, 18.765], [-7.209, -1.917, 18.656], [-11.016, -5.256, 18.698], [-13.928, -1.868, 19.487], [-12.0, -0.297, 18.677], [-15.868, -3.633, 19.436], [-11.975, -4.172, 21.869], [-10.097, -2.501, 21.098], [-8.174, -0.866, 21.828], [-9.643, -4.99, 21.78], [-7.714, -3.299, 21.869], [-5.79, -1.672, 21.023], [-14.418, -3.333, 21.702], [-12.473, -1.654, 21.812], [-10.604, -0.036, 21.844], [-11.53, -2.779, 24.252], [-9.61, -1.116, 24.252], [-13.45, -4.442, 24.252], [-9.13, -3.611, 24.252], [-7.21, -1.948, 24.252], [-11.05, -5.273, 24.252], [-13.93, -1.948, 24.252], [-12.01, -0.285, 24.252], [-15.85, -3.611, 24.252], [-12.01, -4.165, 26.622], [-10.09, -2.502, 26.622], [-8.17, -0.839, 26.622], [-9.61, -4.996, 26.622], [-7.69, -3.333, 26.622], [-5.77, -1.671, 26.622], [-14.41, -3.333, 26.622], [-12.49, -1.671, 26.622], [-10.57, -0.008, 26.622]]}, "structure_relaxed_by_DFT": {"cell_angstrom": [[-7.2, 2.494, 0.0], [-5.76, -4.988, 0.0], [0.0, 0.0, 32.122]], "elements": ["Al", "Al", "Al", "Al", "Al", "Al", "Al", "V", "V", "V", "V", "V", "V", "V", "C", "C", "C", "C", "C", "C", "C", "V", "V", "V", "V", "V", "V", "V", "Al", "Al", "Al", "Al", "Al", "Al", "Al", "V", "V", "V", "V", "V", "V", "V", "C", "C", "C", "C", "C", "C", "C", "V", "V", "V", "V", "V", "V", "V", "Zn", "Zn", "Zn", "Zn", "Zn", "Zn", "Zn", "Zn", "Zn", "Zn", "Zn", "Zn", "Zn", "Zn", "Zn", "Zn", "Zn", "Zn", "Zn", "Zn", "Zn", "Zn", "Zn", "Zn", "Zn", "Zn", "Zn", "Zn", "Zn", "Zn", "Zn", "Zn", "Zn", "Zn", "Zn", "Zn"], "positions_angstrom": [[-4.35, 0.813, 16.32], [-8.604, -1.68, 16.317], [-7.243, -4.142, 16.409], [-5.762, -1.662, 16.346], [-11.517, -1.626, 16.316], [-2.868, -1.706, 16.401], [-7.166, 0.861, 16.402], [-8.648, -3.327, 14.232], [-7.194, -0.819, 14.247], [-5.771, -3.324, 14.248], [-4.314, -0.839, 14.249], [-10.072, -0.836, 14.23], [-1.44, -0.829, 14.266], [-5.758, 1.674, 14.23], [-10.079, -2.493, 13.106], [-8.635, 0.007, 13.125], [-7.202, -2.489, 13.124], [-5.755, 0.002, 13.123], [-4.322, -2.496, 13.124], [-2.877, -0.004, 13.126], [-0.006, 0.002, 13.126], [-4.318, 0.829, 11.995], [-8.637, -1.658, 11.995], [-7.2, -4.156, 11.999], [-5.76, -1.661, 11.998], [-11.524, -1.661, 11.995], [-2.878, -1.66, 11.999], [-7.201, 0.835, 11.998], [-8.64, -3.325, 9.853], [-7.2, -0.831, 9.853], [-5.76, -3.325, 9.853], [-4.32, -0.831, 9.853], [-10.08, -0.831, 9.853], [-1.44, -0.831, 9.853], [-5.76, 1.663, 9.853], [-4.322, 0.833, 7.694], [-8.642, -1.661, 7.694], [-7.202, -4.155, 7.694], [-5.762, -1.661, 7.694], [-11.522, -1.661, 7.694], [-2.882, -1.661, 7.694], [-7.202, 0.833, 7.694], [-10.082, -2.492, 6.545], [-8.642, 0.002, 6.545], [-7.202, -2.492, 6.545], [-5.762, 0.002, 6.545], [-4.322, -2.492, 6.545], [-2.882, 0.002, 6.545], [-5.762, -4.986, 6.545], [-8.642, -3.323, 5.5], [-7.202, -0.829, 5.5], [-5.762, -3.323, 5.5], [-4.322, -0.829, 5.5], [-10.082, -0.829, 5.5], [-1.442, -0.829, 5.5], [-5.762, 1.665, 5.5], [-11.576, -2.823, 18.645], [-9.616, -1.058, 18.651], [-13.421, -4.455, 19.284], [-9.071, -3.646, 18.678], [-7.214, -1.939, 18.688], [-11.03, -5.286, 18.669], [-13.928, -1.938, 19.266], [-12.018, -0.299, 18.679], [-15.862, -3.634, 19.267], [-11.974, -4.16, 21.681], [-10.095, -2.502, 21.007], [-8.169, -0.868, 21.624], [-9.635, -4.991, 21.618], [-7.719, -3.309, 21.634], [-5.771, -1.672, 21.119], [-14.412, -3.336, 21.551], [-12.47, -1.659, 21.629], [-10.585, -0.044, 21.664], [-11.531, -2.782, 24.025], [-9.611, -1.12, 24.025], [-13.451, -4.445, 24.025], [-9.131, -3.614, 24.025], [-7.211, -1.951, 24.025], [-11.051, -5.277, 24.025], [-13.931, -1.951, 24.025], [-12.011, -0.288, 24.025], [-15.851, -3.614, 24.025], [-12.011, -4.168, 26.395], [-10.091, -2.505, 26.395], [-8.171, -0.843, 26.395], [-9.611, -5.0, 26.395], [-7.691, -3.337, 26.395], [-5.771, -1.674, 26.395], [-14.411, -3.337, 26.395], [-12.491, -1.674, 26.395], [-10.571, -0.011, 26.395]]}, "work_of_adhesion_is_capped": "The calculated work to part is larger than the metal's own work of cohesion, so the work of adhesion is the latter. The work to part is the interface's, and a margin of under about 0.1 J/m² doesn't settle which would break first.", "run_times": ["search of a film's placings with PET-MAD (92 atoms): 91 s on 16 vCPUs (AMD EPYC).", "r²SCAN+rVV10 relaxation of a slab, 5 runs (36 to 92 atoms): 64 to 267 s each on 16 vCPUs (AMD EPYC, Intel Xeon)."]}